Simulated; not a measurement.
{"formula": "RbN3", "space_group": "I4/mcm", "property": "electric field gradients and quadrupole couplings", "method": {"name": "r²SCAN", "program": "dft", "known_error": "In our tests on 74 crystals, 83 quadrupole couplings of various elements lay typically 10% from the measured ones, and within 25% four times in five, though small ones can be far off."}, "notes": ["The gradients are for atoms at rest. Vzz is the tensor's principal value of largest size. A coupling is the size of eQVzz/h, for the isotope's tabulated quadrupole moment Q (Stone, IAEA, INDC(NDS)-0833, 2021). A site's number counts its element's sites in the structure's order.", "The remaining notes are on the crystal's structure and ground state.", "r²SCAN makes azides too stable beside N₂. So an azide can seem stable though the real one would release energy by giving off N₂.", "The gap in r²SCAN is typically 20 to 30% too narrow, by our tests."], "values": {"sites": {"Rb": {"Vzz_1e21_V_per_m2": 0.26, "asymmetry": 0.0, "isotope": "87Rb", "quadrupole_coupling_size_MHz": 0.848, "highest_NQR_line_MHz": 0.424}, "N1": {"Vzz_1e21_V_per_m2": -1.47, "asymmetry": 0.17, "Vzz_axis": "at right angles to c (towards a neighbouring N)", "isotope": "14N", "quadrupole_coupling_size_MHz": 0.728, "highest_NQR_line_MHz": 0.577}, "N2": {"Vzz_1e21_V_per_m2": 4.24, "asymmetry": 0.05, "Vzz_axis": "at right angles to c (towards a neighbouring N)", "isotope": "14N", "quadrupole_coupling_size_MHz": 2.1, "highest_NQR_line_MHz": 1.6}}}, "structure": {"cell": {"a": 6.314, "c": 7.481}, "sites": [["Rb", "4a", 0, 0, 0.25], ["N", "4d", 0, 0.5, 0], ["N", "8h", 0.1318, 0.6318, 0]], "relaxed_in": "r²SCAN", "starting_structure": "a measured one from the Crystallography Open Database"}, "ground_state": {"method": "r²SCAN", "program": "dft", "energy_above_hull_meV_per_atom": 0, "magnetic_order": "none"}, "notes_on_the_results": {"notes": ["By Löwdin's projections, N1's p orbital along the axis of Vzz holds 1.11 electrons, and the two across it 1.21 each on average; N2's p orbital along the axis of Vzz holds 1.20 electrons, and the two across it 1.37 each on average. These counts move charge from anions to cations, so they compare only between sites with like neighbours, and to about 0.03 electron. In our tests an imbalance of under 0.2 electron followed the gradient poorly."]}, "run_times": {"this_property": ["r²SCAN single point with electric field gradients (8 atoms, 7×7×7 k-mesh): 4 s on 4 vCPUs (AMD EPYC).", "r²SCAN single point (8 atoms, 7×7×7 k-mesh): 4 s on 4 vCPUs (AMD EPYC).", "Together these used 32 vCPU-seconds."]}}